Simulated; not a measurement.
{"formula": "BiIrS", "space_group": "P2_1/c", "property": "Mössbauer parameters", "of": {"nucleus": "193Ir"}, "method": {"name": "r²SCAN", "program": "dft", "known_error": "These runs use's own PAW data, which differ from the ground state's."}, "notes": ["Spin–orbit coupling is left out, which can move the gradients at and beside Bi and Ir. In our tests it moved some heavy elements' by next to nothing, and Bi's in Bi₂Se₃ by over half.", "The remaining notes are on the crystal's structure and ground state.", "Without spin–orbit coupling, the gap in r²SCAN of a compound of Pb, Bi or Po can be far wider than the real one, as it is in PbTe and Bi₂Te₃."], "structure": {"cell": {"a": 6.408, "b": 6.178, "c": 6.413, "beta": 104.47}, "sites": [["Bi", "4e", 0.1495, 0.1287, 0.3547], ["Ir", "4e", 0.2779, 0.5219, 0.2612], ["S", "4e", 0.3626, 0.6242, 0.6418]], "relaxed_in": "r²SCAN", "starting_structure": "a calculated one from the Alexandria database"}, "values": {"sites": {"Ir": {"isomer_shift_mm_per_s": -0.79, "quadrupole_splitting_mm_per_s": -1.08, "Vzz_1e21_V_per_m2": -6.56, "asymmetry": 0.65, "Vzz_axis": "at 35° to its shortest bond (to S)"}}}, "ground_state": {"method": "r²SCAN", "program": "dft", "energy_above_hull_meV_per_atom": 31, "magnetic_order": "none"}, "notes_on_the_results": {"notes": ["The parameters are for atoms at rest. Velocities are for the γ ray of 73 keV. The splitting has the sign of eQVzz, for the ground level's tabulated quadrupole moment Q of +751 mb (Stone, IAEA, INDC(NDS)-0833, 2021).", "By Löwdin's projections in the DFT code, Ir's d orbitals hold 8.05 electrons, and dxy + dx²−y² − (dxz + dyz)/2 − dz² is +0.01, with z along the axis of Vzz. These counts move charge from anions to cations, so they compare only between sites with like neighbours, and to about 0.03 electron. A positive imbalance makes Vzz more positive, but uneven p orbitals, which aren't counted, often outweigh it.", "The isomer shift is against Ir metal, from the density at the nucleus by a straight line that is fitted to the measured shifts of 7 sites. So few sites make the known error itself unsure, and five of them are complex ions, which we calculated in salts of our own choice.", "The remaining notes are on the crystal's structure and ground state.", "The crystal lies 31 meV per atom above another structure of this formula, one from the Materials Project in space group P2_13."]}, "run_times": {"this_property": ["r²SCAN single point with electric field gradients (12 atoms, 150 k-points): 66 s on 4 vCPUs (Intel Xeon).", "r²SCAN single point (12 atoms, 150 k-points): 34 s on 4 vCPUs (Intel Xeon).", "Together these used 6.7 vCPU-minutes."]}}